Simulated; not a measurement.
{"material": "amorphous Al₇₆Zr₂₄ oxynitride with 40% N", "nominal_atomic_percent": {"Al": 32.34, "N": 22.98, "O": 34.47, "Zr": 10.21}, "how_its_cells_were_made": "The learned potential PET-MAD-S 1.6 cooled 6 melts of about 101 atoms (starting temperature 3700 to 4200 K) at 80 to 93 K/ps, with its pressure corrected to DFT's, to 45% of their starting temperature, and then to 300 K in a few ps. VASP, in r²SCAN+rVV10 without spin, then relaxed each glass's atoms and volume at 0 K. Springs kept the hot anions from pairing. So fast a quench leaves more disorder than a real glass has, and the composition may really crystallise or unmix.", "cells": 6, "density": {"method": "The volume that VASP's r²SCAN+rVV10 gave after the learned potential's quench.", "known_error": "It was 4% from the measured density (root mean square) in 45 oxide glasses and dense films.", "g_per_cm3": 3.85}, "thermal_conductivity": {"method": "Calculated by the harmonic theory of Allen and Feldman, in r²SCAN+rVV10 without spin, by our plane-wave PAW DFT code. That relaxed each cell's atoms again at its volume, to 0.003 eV/Å, and found its force constants by perturbation theory, at 500 eV and Γ. They were interpolated to 4×4×4 wavevectors, with the long-ranged forces of the Born charges. A mode's diffusivity sums its couplings to the others by the heat flux, and we gave that sum's delta function a Gaussian's standard deviation of 1.4 to 1.5 meV, which is four spacings of the lower half of the modes. The modes have Bose–Einstein statistics, and the structure is frozen at every temperature. Anharmonicity, the long free paths of sound waves, any electrons' heat and a film's interfaces are left out.", "known_error": "It usually reads low, and it failed its check on films. For about 55 bulk oxide glasses at room temperature, it gave a median 0.8 of the measured value, and 0.65 to 1.1 for eight in ten. About a quarter of those were measured as diffusivities, which we multiplied by our own heat capacities. For 19 oxide and nitride films the median was 0.8 too, but that range was 0.5 to 1.6, and it predicted the changes between one laboratory's films no better than assuming none. In–Zn and In–Ga–Zn oxides read 0.45 to 0.75, and no oxide of Hf or Zr could be checked. Other temperatures are nearly unchecked, and the cold values can be much lower still, as Si₃N₄'s was at 100 K.", "numerical_tests": "In tests on three to fourteen oxide cells each, other k-points, a higher cutoff or HSE06 moved the value at 300 K by under 2%. Twice the atoms moved Al₂O₃'s by 2%, and SiO₂'s by −1 ± 8%. VASP's force constants, with our own sum, agreed within 3% in two cells.", "cautions": ["Some of these results are doubtful; see the notes after them."], "at_300_k_w_per_m_k": 1.17, "its_standard_error_over_the_cells": 0.01, "by_cell_at_300_k_w_per_m_k": {"1": 1.16, "2": 1.17, "3": 1.2, "4": 1.15, "5": 1.15, "6": 1.2}, "thermal_diffusivity_at_300_k_mm2_per_s": 0.491, "by_temperature_w_per_m_k": {"100 K": 0.464, "150 K": 0.721, "200 K": 0.919, "250 K": 1.07, "300 K": 1.17, "400 K": 1.31, "500 K": 1.39, "600 K": 1.44}, "notes_on_the_results": {"cautions": ["In cells 4 and 5, halving or doubling the Gaussian changes the value at 100 K by 10 to 12%."]}}, "minimum_thermal_conductivity": {"method": "Cahill and Pohl's formula, for comparison, with the speeds of sound from Voigt's averages of VASP's r²SCAN+rVV10 elastic constants. For those a learned potential proposed how the ions follow a strain.", "known_error": "For about 75 oxides and nitrides, the value at 300 K was a median 1.0 times the measured one, and 0.7 to 1.6 for eight in ten. Such cells' Young's moduli average about a fifth under the measured ones, so the speeds are probably a tenth low.", "longitudinal_and_transverse_speeds_km_per_s": [7.71, 4.17], "at_300_k_w_per_m_k": 1.3, "at_high_temperature_w_per_m_k": 1.7}, "thermodynamics": {"method": "Our harmonic sums over the same r²SCAN+rVV10 modes of our DFT code, at constant volume.", "known_error": "They weren't checked against measurements. They leave out anharmonicity, expansion, the glass transition and the configurational entropy.", "heat_capacity_j_per_g_k": {"100 K": 0.187, "150 K": 0.324, "200 K": 0.445, "250 K": 0.543, "300 K": 0.62, "400 K": 0.724, "500 K": 0.786, "600 K": 0.825}, "vibrational_entropy_at_300_k_j_per_k_and_mole_of_atoms": 14.2, "zero_point_energy_mev_per_atom": 86.2}, "vibrations": {"method": "Our sums over the same harmonic r²SCAN+rVV10 modes and Allen–Feldman diffusivities of our DFT code, with the cells pooled. A participation ratio is 1 where all atoms share a mode's energy equally.", "known_error": "They weren't checked against measurements. In four cells of various glasses, VASP's wavenumbers agreed within about 5 cm⁻¹ (root mean square). So small a cell describes the lowest band poorly, and overstates a localised mode's participation ratio.", "columns": ["per cent of the modes", "their mean diffusivity in mm²/s", "per cent of the conductivity at 300 K", "their mean participation ratio at Γ", "per cent of the infrared intensity at Γ, by the Born charges of every cell"], "by_wavenumber_per_cm": {"0 to 50": [0.3, 2.257, 2.1, null, 0.0], "50 to 100": [2.7, 0.988, 7.9, 0.18, 0.4], "100 to 150": [5.3, 0.664, 10.4, 0.25, 0.9], "150 to 200": [6.5, 0.572, 10.8, 0.36, 1.7], "200 to 250": [7.4, 0.57, 11.6, 0.45, 2.5], "250 to 300": [7.7, 0.544, 11.1, 0.46, 3.1], "300 to 350": [7.2, 0.527, 9.6, 0.46, 4.5], "350 to 400": [6.9, 0.487, 7.9, 0.46, 5.8], "400 to 450": [6.6, 0.46, 6.6, 0.44, 6.1], "450 to 500": [6.4, 0.415, 5.3, 0.42, 7.6], "500 to 550": [6.5, 0.359, 4.3, 0.4, 8.9], "550 to 600": [6.0, 0.31, 3.1, 0.37, 10.8], "600 to 650": [6.0, 0.274, 2.5, 0.32, 12.9], "650 to 700": [5.3, 0.26, 1.9, 0.3, 10.5], "700 to 750": [4.9, 0.261, 1.6, 0.26, 9.0], "750 to 800": [4.7, 0.254, 1.3, 0.24, 5.9], "800 to 850": [4.4, 0.245, 1.0, 0.21, 4.0], "850 to 900": [3.0, 0.268, 0.7, 0.15, 2.9], "900 to 950": [1.5, 0.22, 0.2, 0.08, 1.6], "950 to 1000": [0.7, 0.144, 0.1, 0.04, 0.7], "1000 to 1050": [0.2, 0.032, 0.0, 0.02, 0.2]}}, "dielectric_response": {"method": "Perturbation theory in r²SCAN+rVV10 by our DFT code, on a shifted 2×2×2 mesh, with the ions' part from the harmonic modes at Γ. One soft mode can dominate that part in a cell, so these are medians over every cell.", "known_error": "These weren't themselves checked against measurements. In 356 oxide cells both constants were a median 2% above those of a method in VASP, whose static constant erred by about 25% against measured oxides. That one was 1.6 to 1.8 times too high for five of nine films with much La or Zr, and only 0.4 to 0.6 of the four highest measured constants, those of Nb₂O₅, SrTa₂O₆, LaLuO₃ and a bismuth borate.", "electronic_dielectric_constant": 4.13, "static_dielectric_constant": 13.5, "mean_born_charges_e": {"Al": 2.77, "N": -2.59, "O": -2.23, "Zr": 4.59}}, "run_times": ["r²SCAN+rVV10 relaxation, perturbation theory with a field and Allen–Feldman sums in our DFT code, 6 runs (99 to 101 atoms): 341 to 434 s each on 16 vCPUs (AMD EPYC)."]}